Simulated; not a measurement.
{"material": "amorphous Si₀.₉Zr₀.₁O₂ on GaN", "family": "amorphous insulators on GaN and silicon carbide", "design": {"channel": "GaN", "host": "Si", "guest": "Zr", "share": 0.1, "nitrogen": 0}, "what": "one periodic stack of amorphous Si₀.₉Zr₀.₁O₂ and GaN(0001), with two interfaces", "formula": "Ga120Zr4H18N120O89Si36", "method": "Quenched from the melt with the learned potential PET-MAD, and partly relaxed in r²SCAN with the channel's inner planes held. The barriers use this stack's line-up, HSE06 edges for the channel, and dielectric-dependent PBE0 edges for the vibrating glass. The channel is two mirrored halves, whose backs are capped with hydrogen and face each other across a gap.", "check_against_measurements": {"summary": "Barriers for holes were compared with 18 photoemission values from three groups, mostly of simple oxides on GaN. A change of insulator within one group's values was 0.63 eV off, against 1.03 eV for predicting no change, but among the metal oxides alone it was hardly better than predicting no change. Barriers for electrons failed the same check (1.6 eV off, no better than no change), and oxynitrides, the interface's own dipole and the other properties are unchecked.", "properties": {"barrier for holes": {"bar": "missed, with an error in a change of 0.63 eV, where 0.5 was allowed and predicting no change gives 1.03", "least_change_taken_as_resolved": "0.65 eV"}}, "failed": {"barrier for electrons": "an error in a change of 1.63 eV, against a bar of 0.50 and 1.60 for predicting no change"}}, "known_limit": "Against 12 measured cases on GaN and SiC, ten of this method's conduction edges were within about 0.8 eV, as often high as low. MgO's was about 3 eV too low, and that of an oxide of Al and Ti 1.5 eV too high. So a change in the barrier for electrons between insulators was no better than predicting none.", "caveats": ["By our own rule, a cell is partly crystallised if its cations' strongest Bragg peak is over half a perfect crystal's. Glassy ones have 0.15 to 0.4 of it, and some lie between.", "The hybrid's gaps of these glasses can miss those of real films by about 2 eV either way. Silica's is 9.9 eV against a measured 8.9 (Afanas'ev and Stesmans, 2000), and MgO's barriers on GaN are 2.3 eV for holes and 0.1 for electrons, against a measured 1.2 and 2.8 (Supardan and colleagues, 2019)."], "against_photoemission": "This very pair wasn't compared. In the check's SiO₂ on GaN, the barrier for holes is within 0.1 eV of the median of 2 series of measurements (whose values span 1.2 eV). This design may miss by another amount.", "quench_ps": 13.8, "partly_crystallised": false, "strongest_bragg_peak_of_the_cations": 0.247, "barriers_ev": {"electrons": 4.353, "holes": 1.884}, "r2scan_gap_at_one_k_point_ev": 1.608, "largest_force_left_ev_angstrom": 0.063, "structure_from_learned_potential": {"lattice_angstrom": [[9.567, 5.524, 0.0], [-9.567, 5.524, 0.0], [0.0, 0.0, 48.343]], "sites_fractional": [["Ga", 0.9955, 0.4884, 0.5842], ["Ga", 0.1644, 0.8345, 0.5815], ["Ga", 0.0029, 0.9958, 0.5803], ["Ga", 0.1557, 0.3256, 0.582], ["Ga", 0.3284, 0.6645, 0.5753], ["Ga", 0.3337, 0.1697, 0.5743], ["Ga", 0.5004, 0.502, 0.5801], ["Ga", 0.6672, 0.8265, 0.5781], ["Ga", 0.4985, 0.0001, 0.5753], ["Ga", 0.6606, 0.3322, 0.5823], ["Ga", 0.8341, 0.6679, 0.5813], ["Ga", 0.8293, 0.15, 0.5844], ["N", 0.1601, 0.6621, 0.5684], ["N", 0.3331, 0.0019, 0.5662], ["N", 0.1665, 0.1672, 0.5668], ["N", 0.3268, 0.4961, 0.5683], ["N", 0.4958, 0.832, 0.5664], ["N", 0.4986, 0.3346, 0.5655], ["N", 0.6661, 0.6607, 0.5655], ["N", 0.8358, 0.9939, 0.5665], ["N", 0.6676, 0.1661, 0.569], ["N", 0.8323, 0.4963, 0.5697], ["N", 0.0022, 0.8294, 0.5658], ["N", 0.9883, 0.3225, 0.5676], ["Ga", 0.1633, 0.6653, 0.527], ["Ga", 0.332, 0.9991, 0.5253], ["Ga", 0.1648, 0.1667, 0.5262], ["Ga", 0.3323, 0.4977, 0.5267], ["Ga", 0.5005, 0.8331, 0.5253], ["Ga", 0.5016, 0.3347, 0.5257], ["Ga", 0.6676, 0.6656, 0.5262], ["Ga", 0.8347, 0.0007, 0.5268], ["Ga", 0.6697, 0.169, 0.5273], ["Ga", 0.834, 0.5001, 0.5283], ["Ga", 0.9997, 0.8325, 0.5265], ["Ga", 0.9975, 0.3319, 0.5277], ["N", 0.0, 0.5, 0.5134], ["N", 0.1667, 0.8333, 0.5134], ["N", 0.0, 0.0, 0.5134], ["N", 0.1667, 0.3333, 0.5134], ["N", 0.3333, 0.6667, 0.5134], ["N", 0.3333, 0.1667, 0.5134], ["N", 0.5, 0.5, 0.5134], ["N", 0.6667, 0.8333, 0.5134], ["N", 0.5, 0.0, 0.5134], ["N", 0.6667, 0.3333, 0.5134], ["N", 0.8333, 0.6667, 0.5134], ["N", 0.8333, 0.1667, 0.5134], ["Ga", 0.0, 0.5, 0.4729], ["Ga", 0.1667, 0.8333, 0.4729], ["Ga", 0.0, 0.0, 0.4729], ["Ga", 0.1667, 0.3333, 0.4729], ["Ga", 0.3333, 0.6667, 0.4729], ["Ga", 0.3333, 0.1667, 0.4729], ["Ga", 0.5, 0.5, 0.4729], ["Ga", 0.6667, 0.8333, 0.4729], ["Ga", 0.5, 0.0, 0.4729], ["Ga", 0.6667, 0.3333, 0.4729], ["Ga", 0.8333, 0.6667, 0.4729], ["Ga", 0.8333, 0.1667, 0.4729], ["N", 0.1667, 0.6667, 0.4597], ["N", 0.3333, 1.0, 0.4597], ["N", 0.1667, 0.1667, 0.4597], ["N", 0.3333, 0.5, 0.4597], ["N", 0.5, 0.8333, 0.4597], ["N", 0.5, 0.3333, 0.4597], ["N", 0.6667, 0.6667, 0.4597], ["N", 0.8333, 1.0, 0.4597], ["N", 0.6667, 0.1667, 0.4597], ["N", 0.8333, 0.5, 0.4597], ["N", 0.0, 0.8333, 0.4597], ["N", 1.0, 0.3333, 0.4597], ["Ga", 0.1667, 0.6667, 0.4192], ["Ga", 0.3333, 1.0, 0.4192], ["Ga", 0.1667, 0.1667, 0.4192], ["Ga", 0.3333, 0.5, 0.4192], ["Ga", 0.5, 0.8333, 0.4192], ["Ga", 0.5, 0.3333, 0.4192], ["Ga", 0.6667, 0.6667, 0.4192], ["Ga", 0.8333, 1.0, 0.4192], ["Ga", 0.6667, 0.1667, 0.4192], ["Ga", 0.8333, 0.5, 0.4192], ["Ga", 0.0, 0.8333, 0.4192], ["Ga", 1.0, 0.3333, 0.4192], ["N", 0.0, 0.5, 0.406], ["N", 0.1667, 0.8333, 0.406], ["N", 0.0, 0.0, 0.406], ["N", 0.1667, 0.3333, 0.406], ["N", 0.3333, 0.6667, 0.406], ["N", 0.3333, 0.1667, 0.406], ["N", 0.5, 0.5, 0.406], ["N", 0.6667, 0.8333, 0.406], ["N", 0.5, 0.0, 0.406], ["N", 0.6667, 0.3333, 0.406], ["N", 0.8333, 0.6667, 0.406], ["N", 0.8333, 0.1667, 0.406], ["Ga", 0.0, 0.5, 0.3655], ["Ga", 0.1667, 0.8333, 0.3655], ["Ga", 0.0, 0.0, 0.3655], ["Ga", 0.1667, 0.3333, 0.3655], ["Ga", 0.3333, 0.6667, 0.3655], ["Ga", 0.3333, 0.1667, 0.3655], ["Ga", 0.5, 0.5, 0.3655], ["Ga", 0.6667, 0.8333, 0.3655], ["Ga", 0.5, 0.0, 0.3655], ["Ga", 0.6667, 0.3333, 0.3655], ["Ga", 0.8333, 0.6667, 0.3655], ["Ga", 0.8333, 0.1667, 0.3655], ["N", 0.1667, 0.6667, 0.3523], ["N", 0.3333, 1.0, 0.3523], ["N", 0.1667, 0.1667, 0.3523], ["N", 0.3333, 0.5, 0.3523], ["N", 0.5, 0.8333, 0.3523], ["N", 0.5, 0.3333, 0.3523], ["N", 0.6667, 0.6667, 0.3523], ["N", 0.8333, 1.0, 0.3523], ["N", 0.6667, 0.1667, 0.3523], ["N", 0.8333, 0.5, 0.3523], ["N", 0.0, 0.8333, 0.3523], ["N", 1.0, 0.3333, 0.3523], ["H", 0.3333, 1.0, 0.3312], ["H", 0.1667, 0.1667, 0.3312], ["H", 0.3333, 0.5, 0.3312], ["H", 0.5, 0.8333, 0.3312], ["H", 0.6667, 0.6667, 0.3312], ["H", 0.6667, 0.1667, 0.3312], ["H", 0.8333, 0.5, 0.3312], ["H", 0.0, 0.8333, 0.3312], ["H", 1.0, 0.3333, 0.3312], ["Ga", 0.0066, 0.501, 0.9994], ["Ga", 0.172, 0.8361, 0.9992], ["Ga", 0.0055, 0.0013, 0.0009], ["Ga", 0.1716, 0.337, 0.0014], ["Ga", 0.3373, 0.6696, 0.0027], ["Ga", 0.342, 0.173, 0.996], ["Ga", 0.5057, 0.5134, 0.9992], ["Ga", 0.6745, 0.8358, 0.0019], ["Ga", 0.5013, 0.9993, 0.9994], ["Ga", 0.6715, 0.3379, 0.0054], ["Ga", 0.8372, 0.6621, 0.9988], ["Ga", 0.839, 0.1662, 0.0002], ["N", 0.1692, 0.6694, 0.0142], ["N", 0.3381, 0.0072, 0.0125], ["N", 0.1756, 0.17, 0.0121], ["N", 0.3396, 0.5046, 0.0149], ["N", 0.5069, 0.8353, 0.0137], ["N", 0.5052, 0.3427, 0.0117], ["N", 0.6766, 0.6702, 0.0136], ["N", 0.838, 0.0011, 0.0149], ["N", 0.6687, 0.1676, 0.0121], ["N", 0.8411, 0.4992, 0.0142], ["N", 0.0028, 0.8307, 0.0121], ["N", 0.0014, 0.3326, 0.0137], ["Ga", 0.1665, 0.6672, 0.0539], ["Ga", 0.3335, 0.0013, 0.0528], ["Ga", 0.1685, 0.1672, 0.053], ["Ga", 0.3343, 0.5007, 0.0544], ["Ga", 0.5009, 0.8335, 0.054], ["Ga", 0.4985, 0.3342, 0.0534], ["Ga", 0.6682, 0.6669, 0.0537], ["Ga", 0.8341, 0.0001, 0.0543], ["Ga", 0.6669, 0.1653, 0.0538], ["Ga", 0.836, 0.5014, 0.0544], ["Ga", 0.0004, 0.8325, 0.053], ["Ga", 0.0001, 0.3335, 0.0537], ["N", 0.0, 0.5, 0.067], ["N", 0.1667, 0.8333, 0.067], ["N", 0.0, 0.0, 0.067], ["N", 0.1667, 0.3333, 0.067], ["N", 0.3333, 0.6667, 0.067], ["N", 0.3333, 0.1667, 0.067], ["N", 0.5, 0.5, 0.067], ["N", 0.6667, 0.8333, 0.067], ["N", 0.5, 0.0, 0.067], ["N", 0.6667, 0.3333, 0.067], ["N", 0.8333, 0.6667, 0.067], ["N", 0.8333, 0.1667, 0.067], ["Ga", 0.0, 0.5, 0.1074], ["Ga", 0.1667, 0.8333, 0.1074], ["Ga", 0.0, 0.0, 0.1074], ["Ga", 0.1667, 0.3333, 0.1074], ["Ga", 0.3333, 0.6667, 0.1074], ["Ga", 0.3333, 0.1667, 0.1074], ["Ga", 0.5, 0.5, 0.1074], ["Ga", 0.6667, 0.8333, 0.1074], ["Ga", 0.5, 0.0, 0.1074], ["Ga", 0.6667, 0.3333, 0.1074], ["Ga", 0.8333, 0.6667, 0.1074], ["Ga", 0.8333, 0.1667, 0.1074], ["N", 0.1667, 0.6667, 0.1207], ["N", 0.3333, 1.0, 0.1207], ["N", 0.1667, 0.1667, 0.1207], ["N", 0.3333, 0.5, 0.1207], ["N", 0.5, 0.8333, 0.1207], ["N", 0.5, 0.3333, 0.1207], ["N", 0.6667, 0.6667, 0.1207], ["N", 0.8333, 1.0, 0.1207], ["N", 0.6667, 0.1667, 0.1207], ["N", 0.8333, 0.5, 0.1207], ["N", 0.0, 0.8333, 0.1207], ["N", 1.0, 0.3333, 0.1207], ["Ga", 0.1667, 0.6667, 0.1612], ["Ga", 0.3333, 1.0, 0.1612], ["Ga", 0.1667, 0.1667, 0.1612], ["Ga", 0.3333, 0.5, 0.1612], ["Ga", 0.5, 0.8333, 0.1612], ["Ga", 0.5, 0.3333, 0.1612], ["Ga", 0.6667, 0.6667, 0.1612], ["Ga", 0.8333, 1.0, 0.1612], ["Ga", 0.6667, 0.1667, 0.1612], ["Ga", 0.8333, 0.5, 0.1612], ["Ga", 0.0, 0.8333, 0.1612], ["Ga", 1.0, 0.3333, 0.1612], ["N", 0.0, 0.5, 0.1744], ["N", 0.1667, 0.8333, 0.1744], ["N", 0.0, 0.0, 0.1744], ["N", 0.1667, 0.3333, 0.1744], ["N", 0.3333, 0.6667, 0.1744], ["N", 0.3333, 0.1667, 0.1744], ["N", 0.5, 0.5, 0.1744], ["N", 0.6667, 0.8333, 0.1744], ["N", 0.5, 0.0, 0.1744], ["N", 0.6667, 0.3333, 0.1744], ["N", 0.8333, 0.6667, 0.1744], ["N", 0.8333, 0.1667, 0.1744], ["Ga", 0.0, 0.5, 0.2149], ["Ga", 0.1667, 0.8333, 0.2149], ["Ga", 0.0, 0.0, 0.2149], ["Ga", 0.1667, 0.3333, 0.2149], ["Ga", 0.3333, 0.6667, 0.2149], ["Ga", 0.3333, 0.1667, 0.2149], ["Ga", 0.5, 0.5, 0.2149], ["Ga", 0.6667, 0.8333, 0.2149], ["Ga", 0.5, 0.0, 0.2149], ["Ga", 0.6667, 0.3333, 0.2149], ["Ga", 0.8333, 0.6667, 0.2149], ["Ga", 0.8333, 0.1667, 0.2149], ["N", 0.1667, 0.6667, 0.2281], ["N", 0.3333, 1.0, 0.2281], ["N", 0.1667, 0.1667, 0.2281], ["N", 0.3333, 0.5, 0.2281], ["N", 0.5, 0.8333, 0.2281], ["N", 0.5, 0.3333, 0.2281], ["N", 0.6667, 0.6667, 0.2281], ["N", 0.8333, 1.0, 0.2281], ["N", 0.6667, 0.1667, 0.2281], ["N", 0.8333, 0.5, 0.2281], ["N", 0.0, 0.8333, 0.2281], ["N", 1.0, 0.3333, 0.2281], ["H", 0.3333, 1.0, 0.2492], ["H", 0.1667, 0.1667, 0.2492], ["H", 0.3333, 0.5, 0.2492], ["H", 0.5, 0.8333, 0.2492], ["H", 0.6667, 0.6667, 0.2492], ["H", 0.6667, 0.1667, 0.2492], ["H", 0.8333, 0.5, 0.2492], ["H", 0.0, 0.8333, 0.2492], ["H", 1.0, 0.3333, 0.2492], ["Si", 0.0692, 0.4128, 0.7243], ["O", 0.4165, 0.935, 0.7919], ["Si", 0.4428, 0.2842, 0.93], ["O", 0.8532, 0.5443, 0.8057], ["O", 0.3088, 0.0117, 0.6639], ["Si", 0.7123, 0.798, 0.744], ["O", 0.6575, 0.8955, 0.7313], ["Si", 0.9049, 0.6448, 0.8802], ["O", 0.2451, 0.7544, 0.7493], ["O", 0.2231, 0.517, 0.9206], ["O", 0.0806, 0.2544, 0.9126], ["Zr", 0.4777, 0.1022, 0.8127], ["O", 0.85, 0.1646, 0.8807], ["O", 0.3568, 0.3608, 0.9198], ["O", 0.5424, 0.058, 0.7401], ["Si", 0.7221, 0.9093, 0.8287], ["O", 0.6123, 0.5133, 0.8181], ["O", 0.5881, 0.906, 0.6552], ["O", 0.2128, 0.1497, 0.6927], ["O", 0.029, 0.9137, 0.8339], ["O", 0.3818, 0.7046, 0.8742], ["O", 0.152, 0.9332, 0.7426], ["Si", 0.7454, 0.5666, 0.7363], ["O", 0.6729, 0.4838, 0.7653], ["Si", 0.9503, 0.9168, 0.8633], ["O", 0.3933, 0.0788, 0.8505], ["O", 0.1916, 0.5355, 0.7058], ["O", 0.052, 0.8208, 0.6547], ["Si", 0.6907, 0.4521, 0.797], ["O", 0.4315, 0.6627, 0.6782], ["Si", 0.8345, 0.2609, 0.6854], ["Zr", 0.0251, 0.6946, 0.8183], ["Si", 0.6034, 0.5042, 0.8524], ["O", 0.4783, 0.9546, 0.9629], ["O", 0.5985, 0.3112, 0.6174], ["O", 0.9133, 0.6707, 0.7427], ["Si", 0.1805, 0.5141, 0.9524], ["O", 0.985, 0.0003, 0.9638], ["O", 0.4914, 0.4843, 0.6168], ["Si", 0.607, 0.703, 0.9422], ["O", 0.0179, 0.6461, 0.8584], ["O", 0.0, 0.8391, 0.787], ["O", 0.9561, 0.8098, 0.8848], ["O", 0.5834, 0.7759, 0.8203], ["Si", 0.0628, 0.3677, 0.6387], ["Zr", 0.3451, 0.9557, 0.7544], ["O", 0.6354, 0.291, 0.8039], ["O", 0.5161, 0.5853, 0.9645], ["O", 0.0905, 0.2721, 0.6168], ["O", 0.6155, 0.4595, 0.6624], ["O", 0.7085, 0.8492, 0.9615], ["O", 0.5273, 0.5835, 0.8641], ["O", 0.7712, 0.0672, 0.6184], ["O", 0.0228, 0.4693, 0.6209], ["O", 0.1455, 0.6501, 0.7978], ["Si", 0.4884, 0.1952, 0.8736], ["O", 0.3553, 0.1231, 0.7831], ["O", 0.8573, 0.004, 0.9183], ["O", 0.0307, 0.0728, 0.8753], ["O", 0.8574, 0.9743, 0.8069], ["Si", 0.3318, 0.8364, 0.9503], ["O", 0.8097, 0.5856, 0.9642], ["O", 0.7366, 0.1082, 0.699], ["Si", 0.4428, 0.8119, 0.6718], ["O", 0.6389, 0.7236, 0.7722], ["Si", 0.6067, 0.9964, 0.7177], ["Si", 0.2155, 0.8642, 0.6483], ["O", 0.3718, 0.2566, 0.6459], ["O", 0.3083, 0.6776, 0.9634], ["O", 0.6387, 0.1996, 0.8714], ["Si", 0.7521, 0.5518, 0.9331], ["O", 0.2808, 0.2347, 0.7443], ["O", 0.4654, 0.9, 0.6999], ["O", 0.2417, 0.8659, 0.6154], ["O", 0.5216, 0.7423, 0.9212], ["O", 0.5167, 0.3439, 0.8619], ["O", 0.5843, 0.9549, 0.8891], ["O", 0.2088, 0.4566, 0.6555], ["O", 0.338, 0.4133, 0.6999], ["O", 0.2006, 0.3926, 0.9659], ["O", 0.2625, 0.4249, 0.8752], ["O", 0.8277, 0.1268, 0.9634], ["O", 0.2909, 0.7766, 0.6592], ["Si", 0.2932, 0.516, 0.6842], ["O", 0.6118, 0.3972, 0.9321], ["Si", 0.2021, 0.6193, 0.7683], ["O", 0.7115, 0.4499, 0.7135], ["O", 0.3332, 0.553, 0.8277], ["Si", 0.2295, 0.2663, 0.7154], ["Si", 0.5238, 0.383, 0.6349], ["O", 0.7074, 0.6668, 0.9243], ["Si", 0.2831, 0.2225, 0.7777], ["O", 0.7921, 0.8788, 0.8561], ["Si", 0.2353, 0.3868, 0.9075], ["Si", 0.4573, 0.8071, 0.8998], ["Si", 0.6362, 0.3665, 0.6858], ["Si", 0.9935, 0.8359, 0.7511], ["O", 0.8545, 0.7031, 0.6178], ["O", 0.3862, 0.2064, 0.9592], ["O", 0.8687, 0.5673, 0.9101], ["O", 0.4821, 0.2335, 0.6928], ["Si", 0.9427, 0.847, 0.6353], ["O", 0.3434, 0.8292, 0.9172], ["O", 0.9434, 0.2721, 0.6617], ["O", 0.0914, 0.2766, 0.7228], ["O", 0.0452, 0.9783, 0.6154], ["O", 0.8343, 0.8932, 0.6493], ["O", 0.1985, 0.8419, 0.9617], ["Zr", 0.4692, 0.5936, 0.7961], ["Si", 0.7119, 0.9183, 0.6349], ["Si", 0.8533, 0.0056, 0.9515], ["O", 0.688, 0.6657, 0.7245], ["O", 0.4296, 0.176, 0.905], ["Si", 0.3407, 0.1627, 0.6737], ["O", 0.6853, 0.0345, 0.838], ["O", 0.3713, 0.3723, 0.7909], ["Si", 0.3728, 0.5684, 0.8592], ["O", 0.0766, 0.475, 0.7549], ["O", 0.6272, 0.7899, 0.6137], ["O", 0.9188, 0.364, 0.7111], ["O", 0.8862, 0.8943, 0.7463], ["O", 0.7612, 0.5763, 0.8627], ["Si", 0.0025, 0.974, 0.8035], ["O", 0.1254, 0.1202, 0.7919], ["Si", 0.6899, 0.0861, 0.8703], ["O", 0.3372, 0.6039, 0.7712], ["O", 0.7345, 0.3129, 0.6724], ["O", 0.0365, 0.504, 0.962], ["Si", 0.9552, 0.1274, 0.8968]]}, "structure_after_r2scan": {"lattice_angstrom": [[9.567, 5.524, 0.0], [-9.567, 5.524, 0.0], [0.0, 0.0, 48.343]], "sites_fractional": [["Ga", 0.9951, 0.4887, 0.5841], ["Ga", 0.1649, 0.8342, 0.5817], ["Ga", 0.0006, 0.9947, 0.5807], ["Ga", 0.1538, 0.3245, 0.5826], ["Ga", 0.3304, 0.6649, 0.5756], ["Ga", 0.3353, 0.1695, 0.5755], ["Ga", 0.4991, 0.5013, 0.5798], ["Ga", 0.666, 0.8264, 0.5782], ["Ga", 0.5007, 0.0011, 0.5758], ["Ga", 0.6577, 0.3314, 0.5824], ["Ga", 0.8325, 0.6684, 0.5815], ["Ga", 0.8283, 0.15, 0.5843], ["N", 0.1613, 0.6629, 0.5687], ["N", 0.334, 0.0011, 0.5665], ["N", 0.1664, 0.1659, 0.5675], ["N", 0.325, 0.495, 0.5681], ["N", 0.4959, 0.8328, 0.5659], ["N", 0.4978, 0.3347, 0.5651], ["N", 0.665, 0.6609, 0.5655], ["N", 0.8342, 0.9936, 0.5665], ["N", 0.6679, 0.1678, 0.5687], ["N", 0.8309, 0.4965, 0.57], ["N", 0.0019, 0.8297, 0.5662], ["N", 0.9881, 0.3229, 0.5675], ["Ga", 0.1636, 0.6656, 0.5273], ["Ga", 0.3324, 0.9994, 0.5258], ["Ga", 0.1652, 0.1667, 0.5268], ["Ga", 0.3318, 0.4974, 0.5269], ["Ga", 0.5004, 0.8334, 0.5253], ["Ga", 0.5011, 0.3345, 0.5257], ["Ga", 0.6674, 0.6657, 0.5263], ["Ga", 0.8344, 0.0005, 0.5269], ["Ga", 0.6696, 0.1692, 0.5274], ["Ga", 0.8334, 0.5, 0.5285], ["Ga", 0.9996, 0.8326, 0.5268], ["Ga", 0.9975, 0.3318, 0.5278], ["N", 0.0, 0.5, 0.5134], ["N", 0.1667, 0.8333, 0.5134], ["N", 0.0, 0.0, 0.5134], ["N", 0.1667, 0.3333, 0.5134], ["N", 0.3333, 0.6667, 0.5134], ["N", 0.3333, 0.1667, 0.5134], ["N", 0.5, 0.5, 0.5134], ["N", 0.6667, 0.8333, 0.5134], ["N", 0.5, 0.0, 0.5134], ["N", 0.6667, 0.3333, 0.5134], ["N", 0.8333, 0.6667, 0.5134], ["N", 0.8333, 0.1667, 0.5134], ["Ga", 0.0, 0.5, 0.4729], ["Ga", 0.1667, 0.8333, 0.4729], ["Ga", 0.0, 0.0, 0.4729], ["Ga", 0.1667, 0.3333, 0.4729], ["Ga", 0.3333, 0.6667, 0.4729], ["Ga", 0.3333, 0.1667, 0.4729], ["Ga", 0.5, 0.5, 0.4729], ["Ga", 0.6667, 0.8333, 0.4729], ["Ga", 0.5, 0.0, 0.4729], ["Ga", 0.6667, 0.3333, 0.4729], ["Ga", 0.8333, 0.6667, 0.4729], ["Ga", 0.8333, 0.1667, 0.4729], ["N", 0.1667, 0.6667, 0.4597], ["N", 0.3333, 1.0, 0.4597], ["N", 0.1667, 0.1667, 0.4597], ["N", 0.3333, 0.5, 0.4597], ["N", 0.5, 0.8333, 0.4597], ["N", 0.5, 0.3333, 0.4597], ["N", 0.6667, 0.6667, 0.4597], ["N", 0.8333, 1.0, 0.4597], ["N", 0.6667, 0.1667, 0.4597], ["N", 0.8333, 0.5, 0.4597], ["N", 0.0, 0.8333, 0.4597], ["N", 1.0, 0.3333, 0.4597], ["Ga", 0.1667, 0.6667, 0.4192], ["Ga", 0.3333, 1.0, 0.4192], ["Ga", 0.1667, 0.1667, 0.4192], ["Ga", 0.3333, 0.5, 0.4192], ["Ga", 0.5, 0.8333, 0.4192], ["Ga", 0.5, 0.3333, 0.4192], ["Ga", 0.6667, 0.6667, 0.4192], ["Ga", 0.8333, 1.0, 0.4192], ["Ga", 0.6667, 0.1667, 0.4192], ["Ga", 0.8333, 0.5, 0.4192], ["Ga", 0.0, 0.8333, 0.4192], ["Ga", 1.0, 0.3333, 0.4192], ["N", 0.0, 0.5, 0.406], ["N", 0.1667, 0.8333, 0.406], ["N", 0.0, 0.0, 0.406], ["N", 0.1667, 0.3333, 0.406], ["N", 0.3333, 0.6667, 0.406], ["N", 0.3333, 0.1667, 0.406], ["N", 0.5, 0.5, 0.406], ["N", 0.6667, 0.8333, 0.406], ["N", 0.5, 0.0, 0.406], ["N", 0.6667, 0.3333, 0.406], ["N", 0.8333, 0.6667, 0.406], ["N", 0.8333, 0.1667, 0.406], ["Ga", 0.0, 0.5, 0.3655], ["Ga", 0.1667, 0.8333, 0.3655], ["Ga", 0.0, 0.0, 0.3655], ["Ga", 0.1667, 0.3333, 0.3655], ["Ga", 0.3333, 0.6667, 0.3655], ["Ga", 0.3333, 0.1667, 0.3655], ["Ga", 0.5, 0.5, 0.3655], ["Ga", 0.6667, 0.8333, 0.3655], ["Ga", 0.5, 0.0, 0.3655], ["Ga", 0.6667, 0.3333, 0.3655], ["Ga", 0.8333, 0.6667, 0.3655], ["Ga", 0.8333, 0.1667, 0.3655], ["N", 0.1667, 0.6667, 0.3523], ["N", 0.3333, 1.0, 0.3523], ["N", 0.1667, 0.1667, 0.3523], ["N", 0.3333, 0.5, 0.3523], ["N", 0.5, 0.8333, 0.3523], ["N", 0.5, 0.3333, 0.3523], ["N", 0.6667, 0.6667, 0.3523], ["N", 0.8333, 1.0, 0.3523], ["N", 0.6667, 0.1667, 0.3523], ["N", 0.8333, 0.5, 0.3523], ["N", 0.0, 0.8333, 0.3523], ["N", 1.0, 0.3333, 0.3523], ["H", 0.3333, 1.0, 0.3312], ["H", 0.1667, 0.1667, 0.3312], ["H", 0.3333, 0.5, 0.3312], ["H", 0.5, 0.8333, 0.3312], ["H", 0.6667, 0.6667, 0.3312], ["H", 0.6667, 0.1667, 0.3312], ["H", 0.8333, 0.5, 0.3312], ["H", 0.0, 0.8333, 0.3312], ["H", 1.0, 0.3333, 0.3312], ["Ga", 0.0054, 0.5016, 0.9999], ["Ga", 0.1703, 0.8365, 0.9993], ["Ga", 0.0032, 0.0013, 0.0005], ["Ga", 0.17, 0.3375, 0.0013], ["Ga", 0.3362, 0.6693, 0.0022], ["Ga", 0.3404, 0.1737, 0.9959], ["Ga", 0.5043, 0.5141, 0.9991], ["Ga", 0.6727, 0.836, 0.0018], ["Ga", 0.4994, 0.9995, 0.9992], ["Ga", 0.6713, 0.3403, 0.0045], ["Ga", 0.8349, 0.6613, 0.9987], ["Ga", 0.8373, 0.167, 0.0001], ["N", 0.1692, 0.6702, 0.0143], ["N", 0.3369, 0.0082, 0.0125], ["N", 0.1735, 0.1699, 0.0119], ["N", 0.3382, 0.5049, 0.0148], ["N", 0.5052, 0.8354, 0.0136], ["N", 0.5042, 0.3432, 0.0115], ["N", 0.6753, 0.6709, 0.0136], ["N", 0.8363, 0.0014, 0.0148], ["N", 0.6672, 0.1688, 0.0119], ["N", 0.8406, 0.5005, 0.0143], ["N", 0.0007, 0.8309, 0.012], ["N", 0.9999, 0.3327, 0.0139], ["Ga", 0.1666, 0.6673, 0.0539], ["Ga", 0.3334, 0.0015, 0.0528], ["Ga", 0.1682, 0.1671, 0.0528], ["Ga", 0.3341, 0.5008, 0.0543], ["Ga", 0.5006, 0.8334, 0.0539], ["Ga", 0.4985, 0.3343, 0.0532], ["Ga", 0.6681, 0.6671, 0.0536], ["Ga", 0.8339, 0.0001, 0.0542], ["Ga", 0.6667, 0.1656, 0.0535], ["Ga", 0.8358, 0.5014, 0.0544], ["Ga", 1.0, 0.8325, 0.0529], ["Ga", 0.9999, 0.3334, 0.0537], ["N", 0.0, 0.5, 0.067], ["N", 0.1667, 0.8333, 0.067], ["N", 0.0, 0.0, 0.067], ["N", 0.1667, 0.3333, 0.067], ["N", 0.3333, 0.6667, 0.067], ["N", 0.3333, 0.1667, 0.067], ["N", 0.5, 0.5, 0.067], ["N", 0.6667, 0.8333, 0.067], ["N", 0.5, 0.0, 0.067], ["N", 0.6667, 0.3333, 0.067], ["N", 0.8333, 0.6667, 0.067], ["N", 0.8333, 0.1667, 0.067], ["Ga", 0.0, 0.5, 0.1074], ["Ga", 0.1667, 0.8333, 0.1074], ["Ga", 0.0, 0.0, 0.1074], ["Ga", 0.1667, 0.3333, 0.1074], ["Ga", 0.3333, 0.6667, 0.1074], ["Ga", 0.3333, 0.1667, 0.1074], ["Ga", 0.5, 0.5, 0.1074], ["Ga", 0.6667, 0.8333, 0.1074], ["Ga", 0.5, 0.0, 0.1074], ["Ga", 0.6667, 0.3333, 0.1074], ["Ga", 0.8333, 0.6667, 0.1074], ["Ga", 0.8333, 0.1667, 0.1074], ["N", 0.1667, 0.6667, 0.1207], ["N", 0.3333, 1.0, 0.1207], ["N", 0.1667, 0.1667, 0.1207], ["N", 0.3333, 0.5, 0.1207], ["N", 0.5, 0.8333, 0.1207], ["N", 0.5, 0.3333, 0.1207], ["N", 0.6667, 0.6667, 0.1207], ["N", 0.8333, 1.0, 0.1207], ["N", 0.6667, 0.1667, 0.1207], ["N", 0.8333, 0.5, 0.1207], ["N", 0.0, 0.8333, 0.1207], ["N", 1.0, 0.3333, 0.1207], ["Ga", 0.1667, 0.6667, 0.1612], ["Ga", 0.3333, 1.0, 0.1612], ["Ga", 0.1667, 0.1667, 0.1612], ["Ga", 0.3333, 0.5, 0.1612], ["Ga", 0.5, 0.8333, 0.1612], ["Ga", 0.5, 0.3333, 0.1612], ["Ga", 0.6667, 0.6667, 0.1612], ["Ga", 0.8333, 1.0, 0.1612], ["Ga", 0.6667, 0.1667, 0.1612], ["Ga", 0.8333, 0.5, 0.1612], ["Ga", 0.0, 0.8333, 0.1612], ["Ga", 1.0, 0.3333, 0.1612], ["N", 0.0, 0.5, 0.1744], ["N", 0.1667, 0.8333, 0.1744], ["N", 0.0, 0.0, 0.1744], ["N", 0.1667, 0.3333, 0.1744], ["N", 0.3333, 0.6667, 0.1744], ["N", 0.3333, 0.1667, 0.1744], ["N", 0.5, 0.5, 0.1744], ["N", 0.6667, 0.8333, 0.1744], ["N", 0.5, 0.0, 0.1744], ["N", 0.6667, 0.3333, 0.1744], ["N", 0.8333, 0.6667, 0.1744], ["N", 0.8333, 0.1667, 0.1744], ["Ga", 0.0, 0.5, 0.2149], ["Ga", 0.1667, 0.8333, 0.2149], ["Ga", 0.0, 0.0, 0.2149], ["Ga", 0.1667, 0.3333, 0.2149], ["Ga", 0.3333, 0.6667, 0.2149], ["Ga", 0.3333, 0.1667, 0.2149], ["Ga", 0.5, 0.5, 0.2149], ["Ga", 0.6667, 0.8333, 0.2149], ["Ga", 0.5, 0.0, 0.2149], ["Ga", 0.6667, 0.3333, 0.2149], ["Ga", 0.8333, 0.6667, 0.2149], ["Ga", 0.8333, 0.1667, 0.2149], ["N", 0.1667, 0.6667, 0.2281], ["N", 0.3333, 1.0, 0.2281], ["N", 0.1667, 0.1667, 0.2281], ["N", 0.3333, 0.5, 0.2281], ["N", 0.5, 0.8333, 0.2281], ["N", 0.5, 0.3333, 0.2281], ["N", 0.6667, 0.6667, 0.2281], ["N", 0.8333, 1.0, 0.2281], ["N", 0.6667, 0.1667, 0.2281], ["N", 0.8333, 0.5, 0.2281], ["N", 0.0, 0.8333, 0.2281], ["N", 1.0, 0.3333, 0.2281], ["H", 0.3333, 1.0, 0.2492], ["H", 0.1667, 0.1667, 0.2492], ["H", 0.3333, 0.5, 0.2492], ["H", 0.5, 0.8333, 0.2492], ["H", 0.6667, 0.6667, 0.2492], ["H", 0.6667, 0.1667, 0.2492], ["H", 0.8333, 0.5, 0.2492], ["H", 0.0, 0.8333, 0.2492], ["H", 1.0, 0.3333, 0.2492], ["Si", 0.0531, 0.4209, 0.7246], ["O", 0.4157, 0.9444, 0.7904], ["Si", 0.4317, 0.2838, 0.9294], ["O", 0.8458, 0.5498, 0.8049], ["O", 0.2848, 0.0149, 0.6657], ["Si", 0.6999, 0.7986, 0.7443], ["O", 0.6392, 0.8924, 0.7322], ["Si", 0.8902, 0.6404, 0.88], ["O", 0.2508, 0.7667, 0.7475], ["O", 0.2104, 0.5146, 0.9204], ["O", 0.0713, 0.2514, 0.9124], ["Zr", 0.4714, 0.1058, 0.8124], ["O", 0.8391, 0.1665, 0.8813], ["O", 0.3473, 0.3633, 0.92], ["O", 0.539, 0.07, 0.7391], ["Si", 0.7075, 0.9102, 0.8287], ["O", 0.6037, 0.5159, 0.8174], ["O", 0.5643, 0.9058, 0.6529], ["O", 0.1958, 0.1623, 0.6932], ["O", 0.0116, 0.9095, 0.8338], ["O", 0.3728, 0.7042, 0.8744], ["O", 0.141, 0.9353, 0.7426], ["Si", 0.7348, 0.5694, 0.736], ["O", 0.6618, 0.4843, 0.7646], ["Si", 0.9325, 0.9125, 0.8632], ["O", 0.3835, 0.072, 0.8504], ["O", 0.1709, 0.5397, 0.7047], ["O", 0.0308, 0.8194, 0.6556], ["Si", 0.6831, 0.456, 0.7964], ["O", 0.4151, 0.6685, 0.6783], ["Si", 0.821, 0.2569, 0.6858], ["Zr", 0.0154, 0.7006, 0.8182], ["Si", 0.5893, 0.4994, 0.8515], ["O", 0.4722, 0.9529, 0.9629], ["O", 0.5761, 0.2968, 0.6164], ["O", 0.9024, 0.6744, 0.7423], ["Si", 0.1728, 0.5137, 0.9524], ["O", 0.978, 0.9973, 0.9635], ["O", 0.4836, 0.4803, 0.6162], ["Si", 0.5992, 0.7042, 0.9422], ["O", 0.0038, 0.6451, 0.8582], ["O", 0.987, 0.8426, 0.7866], ["O", 0.9362, 0.8044, 0.8846], ["O", 0.5677, 0.7788, 0.82], ["Si", 0.0543, 0.3685, 0.6392], ["Zr", 0.3405, 0.9663, 0.7536], ["O", 0.6277, 0.2948, 0.8034], ["O", 0.5084, 0.5889, 0.9649], ["O", 0.0807, 0.2729, 0.617], ["O", 0.6079, 0.4542, 0.6614], ["O", 0.7023, 0.8502, 0.9615], ["O", 0.515, 0.5804, 0.8633], ["O", 0.7565, 0.0623, 0.6175], ["O", 0.019, 0.4727, 0.6209], ["O", 0.1426, 0.6712, 0.7963], ["Si", 0.4753, 0.1929, 0.8729], ["O", 0.3437, 0.126, 0.7838], ["O", 0.8481, 0.0022, 0.9181], ["O", 0.0156, 0.0696, 0.8747], ["O", 0.8434, 0.9752, 0.8071], ["Si", 0.3253, 0.8356, 0.9503], ["O", 0.7935, 0.5757, 0.9647], ["O", 0.7339, 0.1011, 0.6988], ["Si", 0.4258, 0.8169, 0.6718], ["O", 0.6289, 0.723, 0.7726], ["Si", 0.5989, 0.9994, 0.7178], ["Si", 0.1958, 0.8688, 0.6496], ["O", 0.3578, 0.2577, 0.6463], ["O", 0.3017, 0.6769, 0.9631], ["O", 0.6284, 0.2029, 0.8719], ["Si", 0.7414, 0.549, 0.933], ["O", 0.2656, 0.2349, 0.7452], ["O", 0.4581, 0.9096, 0.6993], ["O", 0.2246, 0.8778, 0.6166], ["O", 0.5142, 0.7435, 0.9212], ["O", 0.4979, 0.337, 0.8596], ["O", 0.5743, 0.9571, 0.8893], ["O", 0.1998, 0.4532, 0.6562], ["O", 0.3267, 0.4246, 0.7024], ["O", 0.1938, 0.3931, 0.9659], ["O", 0.2515, 0.4243, 0.875], ["O", 0.8256, 0.1281, 0.9634], ["O", 0.2726, 0.7822, 0.6601], ["Si", 0.2793, 0.5209, 0.6851], ["O", 0.6002, 0.3961, 0.9314], ["Si", 0.1956, 0.632, 0.7674], ["O", 0.7024, 0.4545, 0.7127], ["O", 0.3194, 0.5541, 0.8277], ["Si", 0.2164, 0.2757, 0.7171], ["Si", 0.5109, 0.3766, 0.6347], ["O", 0.6995, 0.6666, 0.9248], ["Si", 0.2703, 0.224, 0.7787], ["O", 0.7751, 0.8756, 0.856], ["Si", 0.2244, 0.3858, 0.9072], ["Si", 0.4492, 0.808, 0.8997], ["Si", 0.6215, 0.3632, 0.6862], ["Si", 0.9821, 0.8394, 0.7509], ["O", 0.838, 0.7026, 0.6178], ["O", 0.3773, 0.2061, 0.9589], ["O", 0.8596, 0.5665, 0.9104], ["O", 0.4632, 0.2392, 0.694], ["Si", 0.9215, 0.8446, 0.6361], ["O", 0.335, 0.8291, 0.9172], ["O", 0.9302, 0.2756, 0.6614], ["O", 0.08, 0.2877, 0.7251], ["O", 0.0206, 0.9787, 0.6169], ["O", 0.8097, 0.8859, 0.6503], ["O", 0.1927, 0.8417, 0.9619], ["Zr", 0.4555, 0.5953, 0.796], ["Si", 0.6925, 0.9143, 0.6348], ["Si", 0.8474, 0.005, 0.9513], ["O", 0.6756, 0.6677, 0.7244], ["O", 0.4156, 0.1765, 0.9042], ["Si", 0.322, 0.1684, 0.6749], ["O", 0.6748, 0.0375, 0.8383], ["O", 0.3589, 0.3744, 0.7916], ["Si", 0.3617, 0.5679, 0.859], ["O", 0.0625, 0.4918, 0.7543], ["O", 0.6117, 0.7863, 0.6132], ["O", 0.9012, 0.3628, 0.7112], ["O", 0.8736, 0.897, 0.746], ["O", 0.7441, 0.5652, 0.8633], ["Si", 0.9883, 0.9747, 0.8036], ["O", 0.1126, 0.1222, 0.793], ["Si", 0.6793, 0.089, 0.8705], ["O", 0.3218, 0.6024, 0.771], ["O", 0.7086, 0.2949, 0.6737], ["O", 0.0295, 0.5039, 0.9624], ["Si", 0.9441, 0.1264, 0.8965]]}, "definitions": "The barrier for holes is the channel's valence edge less the insulator's, and that for electrons is the insulator's conduction edge less the channel's. By our own rule, the glass's valence edge passes over one filled level for every 20 anions, which in oxides usually puts it 0.2 to 0.7 eV under the highest, and with nitrogen can put it further. Its conduction edge passes over up to as many empty levels that are spread over fewer than ten atoms.", "run_times": ["r²SCAN and HSE06 on the channel's crystal (4 atoms): 11 s on 16 vCPUs (Intel Xeon).", "melt, quench and vibrations of the glass with PET-MAD, 6 runs (114 atoms): 2,374 to 2,482 s each on 4 vCPUs (AMD EPYC).", "r²SCAN relaxation of the glass in the DFT code, 6 runs (114 atoms): 124 to 277 s each on 16 vCPUs (AMD EPYC, Intel Xeon).", "levels of the glass in the DFT code, once with HSE06 and twice with dielectric-dependent PBE0, 6 runs (114 atoms): 188 to 464 s each on 16 vCPUs (AMD EPYC, Intel Xeon).", "melt and quench of the insulator on the channel with PET-MAD, 10 runs (297 atoms): 1,053 to 2,272 s each on 16 vCPUs (AMD EPYC, Intel Xeon).", "r²SCAN relaxation of the stack in the DFT code, 10 runs (387 atoms): 348 to 521 s each on 16 vCPUs (AMD EPYC)."]}